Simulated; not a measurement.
{"formula": "FeRuIr4", "space_group": "Cmc2_1", "property": "plasma frequency and Fermi velocity", "method": {"name": "r²SCAN", "program": "The DFT code and BoltzTraP2 26.3.1", "known_error": "In our tests on 28 metals, its plasma frequencies missed the measured ones by 13% in the median and were mostly too high, most of all in the magnets Fe and FeSn, at 1.7 and 2.6 times the measured."}, "notes": ["BoltzTraP2 interpolated the bands from 6995 irreducible k-points. The sums over the Fermi surface are at 300 K, without spin–orbit coupling. The plasma frequency is Drude's, unscreened. All electrons are taken to have one mean free path λ, which isn't calculated. Correlations that make electrons heavier are left out.", "These are the figures of the magnetic order that is given, and can change much with that order.", "The remaining notes are on the crystal's structure and ground state.", "r²SCAN puts the magnetic metals Cr, Fe and Co too low in energy beside many of their compounds, so one that has been made can seem unstable, most of all where that element is among its competing phases.", "r²SCAN can give a metal moments that are too large, or that the real one lacks, and can choose the wrong order."], "structure": {"cell": {"a": 2.714, "b": 14.001, "c": 8.725}, "sites": [["Fe", "4a", 0, 0.1682, 0], ["Ru", "4a", 0, 0.2782, 0.249], ["Ir", "4a", 0, 0.0564, 0.7526], ["Ir", "4a", 0, 0.1699, 0.4993], ["Ir", "4a", 0, 0.3855, 0.7471], ["Ir", "4a", 0, 0.4979, 0.5017]], "relaxed_in": "r²SCAN", "starting_structure": "a calculated one from the Alexandria database"}, "values": {"plasma_frequency_eV": 4.41, "rms_fermi_velocity_1e5_m_per_s": 3.51, "resistivity_times_mean_free_path_1e-16_ohm_m2": 10.6, "lowest_plasma_frequency_eV": 2.93, "highest_plasma_frequency_eV": 6.29, "resistivity_times_mean_free_path_along_best_axis_1e-16_ohm_m2": 5.79, "resistivity_times_mean_free_path_along_worst_axis_1e-16_ohm_m2": 18.6}, "ground_state": {"method": "r²SCAN", "program": "dft", "energy_above_hull_meV_per_atom": 71, "magnetic_order": "antiferromagnetic"}, "notes_on_the_results": {"notes": ["The plasma frequency is 6.29 eV along a, 3.20 along b and 2.93 along c, with a root mean square of 4.41. On their own k-mesh, these sums have 0.83 states per eV and atom at the Fermi level.", "The resistivity times λ is 5.79 × 10⁻¹⁶ Ω m² along a, 18.0 along b and 18.6 along c, with a harmonic mean of 10.6."]}, "run_times": {"this_property": ["r²SCAN single point with band energies, 32 runs (12 atoms, 540 k-points, spin-polarised): from 33 s (bands at 148 k-points) to 4.0 min (bands at 427 k-points) on 16 vCPUs, summing to 70 min.", "BoltzTraP2, band interpolation and Boltzmann transport, 4 runs (12 atoms): from 5 s (30 bands, 148 irreducible k-points) to 42 s (32 bands, 2,561 irreducible k-points) on 4 vCPUs (AMD EPYC), summing to 66 s.", "BoltzTraP2, band interpolation and Boltzmann transport (12 atoms, 32 bands, 6,995 irreducible k-points): 2.6 min on 32 vCPUs (AMD EPYC).", "Together these used 20 vCPU-hours."]}}